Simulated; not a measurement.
{"material": "GaN with Sc on 50% of the cation sites, as a (0001) film at -2% biaxial strain", "series": ["GaN with n Sc on cation sites, in a cell of 48 formula units, as a film at -2% strain: the number n changes", "GaN with 24 Sc on cation sites, in a cell of 48 formula units, as a film: the strain changes"], "method": "Plane-wave PAW DFT in our DFT code, with static nuclei, in a neutral periodic cell of 48 formula units, Ga24Sc24N48. Structures were searched with the learned potential PET-MAD, which also proposed the steps, and relaxed on r²SCAN+rVV10's forces at the k-point (¼, ¼, ¼). Values in r²SCAN, PBEsol and LDA are each relaxed again in that functional, on its own lattice, and HSE06's are single points on the r²SCAN+rVV10 structures. Energies, gaps and charges are taken on four k-points that include Γ, after a search for lower electronic states, which also tries spin in the main method, and in the others if the gap is narrow. A gap is between the last filled and the first empty level there, a defect's included. The smooth cutoff is centred at 570 eV, or 510 eV in HSE06. The film is a bulk cell with no surfaces, whose plane is held at this strain from the same composition's stress-free wurtzite phase (positive is tensile). Its height is free. The cations are in one fixed quasi-random arrangement. Coordinations are Hoppe's effective ones, with their weighted bond lengths. The layered structure is the wurtzite's own cell, relaxed with each column's mean buckling held at zero, so it needn't be a minimum. Two cells' levels are lined up by the mean electrostatic potential at their N atoms. There is no vibrational, surface or interface energy.", "known_errors": ["The checks against measurements give mean differences, for r²SCAN+rVV10 unless another method is named. Our marks were set beforehand. A value's is in brackets, and changes between compositions or stresses have to be within 50% of their size, with 80% going the right way.", "The lattice constant a, against AlScN and GaScN films: 0.8% off on 13 values (mark 1%); the changes are 31% off; 9 of 9 go the right way. This met our marks.", "The ratio c/a, against AlScN, AlBN, GaScN and ZnMgO films: 0.9% off on 20 values (mark 1.5%); the changes are 33% off; 12 of 12 go the right way. This met our marks.", "The HSE06 gap, against AlScN, AlBN, AlYN and ZnMgO films: 12% off on 13 values (mark 10%); the changes are 39% off; 7 of 8 go the right way. This missed our marks.", "The dopant's share past which rock salt is lower than wurtzite, against where it first appears in films: 33% off on 4 values (mark 25%). This missed our marks. It's 49% against 35 to 40% in AlScN, 37% against 58% in ZnMgO, and 19% against 30% in AlCrN.", "Other dopants weren't checked, nor the effects of vacancies or strain.", "VASP's r²SCAN+rVV10 differs by 1% on 7 energies (of 339 meV per formula unit on average).", "In undoped crystals, on 33 energies (of 350 meV per formula unit on average), the differences from the RPA are 3% for r²SCAN+rVV10, 5% for r²SCAN, 9% for PBEsol, 6% for LDA and 4% for HSE06.", "A doped cell's stress-free phases are searched twice, the second time harder. So a lower form may remain.", "Another quasi-random arrangement of the dopants changed 36 energies between phases by 5% on average, and 27 meV per formula unit at most."], "energy_over_the_wurtzite_phase_meV_per_formula_unit": {"layered hexagonal (held flat)": {"r²SCAN+rVV10": 292.8, "r²SCAN": 308.3, "PBEsol": 275.3, "LDA": 264.8, "HSE06": 303.8, "methods_agree_on_the_sign": "yes"}}, "lowest_of_these": {"r²SCAN+rVV10": "wurtzite", "r²SCAN": "wurtzite", "PBEsol": "wurtzite", "LDA": "wurtzite", "HSE06": "wurtzite"}, "changes": {"from": "GaN with Sc on 50% of the cation sites, as a (0001) film at 0% biaxial strain", "the layered hexagonal (held flat) phase's energy over the wurtzite phase's, in meV per formula unit": {"r²SCAN+rVV10": 119.9, "r²SCAN": 119.6, "PBEsol": 117.5, "LDA": 118.5, "HSE06": 120.5, "methods_agree_on_the_sign": "yes"}, "the wurtzite phase's gap, in eV": {"r²SCAN+rVV10": 0.26, "r²SCAN": 0.25, "PBEsol": 0.25, "LDA": 0.27, "HSE06": 0.29, "methods_agree_on_the_sign": "yes"}, "the wurtzite phase's last filled and first empty levels, in eV": {"HSE06": [-0.24, 0.05]}}, "phases": {"wurtzite": {"search": "PET-MAD relaxed 17 starts, of which 17 kept this phase, and r²SCAN+rVV10 refined 1.", "r²SCAN+rVV10": {"a_A": 3.315, "c_A": 5.258, "c_over_a": 1.586, "mean_u": 0.386, "least_and_most_buckling_of_a_column_A": [0.5, 0.68], "volume_per_cation_site_A3": 25.03, "by_element": {"Ga": {"coordination": 4.0, "bond_A": 1.956, "bader_charge_e": 1.64}, "Sc": {"coordination": 4.0, "bond_A": 2.071, "bader_charge_e": 1.88}, "N": {"coordination": 3.9, "bond_A": 2.005, "bader_charge_e": -1.76}}, "mean_stress_in_the_plane_GPa": -4.4}, "r²SCAN": {"a_A": 3.316, "c_A": 5.285}, "PBEsol": {"a_A": 3.313, "c_A": 5.253}, "LDA": {"a_A": 3.291, "c_A": 5.183}, "gap_eV": {"r²SCAN+rVV10": 3.33, "r²SCAN": 3.36, "PBEsol": 2.88, "LDA": 3.01, "HSE06": 4.14}}, "layered hexagonal (held flat)": {"r²SCAN+rVV10": {"a_A": 3.315, "c_A": 4.822, "c_over_a": 1.454, "mean_u": 0.5, "least_and_most_buckling_of_a_column_A": [0.0, 0.0], "volume_per_cation_site_A3": 22.95, "by_element": {"Ga": {"coordination": 3.1, "bond_A": 1.857, "bader_charge_e": 1.67}, "Sc": {"coordination": 3.9, "bond_A": 2.034, "bader_charge_e": 1.86}, "N": {"coordination": 3.3, "bond_A": 1.929, "bader_charge_e": -1.76}}, "mean_stress_in_the_plane_GPa": -28.6}, "r²SCAN": {"a_A": 3.316, "c_A": 4.875}, "PBEsol": {"a_A": 3.313, "c_A": 4.802}, "LDA": {"a_A": 3.291, "c_A": 4.722}, "gap_eV": {"r²SCAN+rVV10": 1.93, "r²SCAN": 2.0, "PBEsol": 1.5, "LDA": 1.42, "HSE06": 2.69}, "last_filled_and_first_empty_levels'_shifts_from_the_wurtzite_phase_eV": {"HSE06": [1.01, -0.44]}}}, "r²SCAN+rVV10_structure_of_the_wurtzite_phase": {"cell_A": [[9.946, 0.0, 0.0], [0.0, 11.485, 0.0], [0.0, 0.0, 10.516]], "fractional_positions": {"Ga": "0.9953 0.0045 0.0005; 0.1657 0.2443 0.9983; 0.9962 0.0070 0.5029; 0.1558 0.2530 0.5045; 0.9958 0.1727 0.7530; 0.1606 0.4122 0.7521; 0.9946 0.6635 0.2564; 0.9927 0.4944 0.5078; 0.9954 0.6605 0.7470; 0.3357 0.1741 0.2586; 0.5034 0.4133 0.2569; 0.5092 0.2512 0.5039; 0.5081 0.9200 0.2545; 0.5036 0.9209 0.7497; 0.8336 0.2502 0.9964; 0.6709 0.0036 0.5044; 0.8337 0.2500 0.5090; 0.6714 0.1678 0.7503; 0.8316 0.4147 0.7506; 0.6668 0.4955 0.9998; 0.8323 0.9131 0.2585; 0.6761 0.4986 0.5040; 0.8328 0.7433 0.5022; 0.6756 0.6627 0.7540", "Sc": "0.9968 0.1653 0.2471; 0.1616 0.4126 0.2470; 0.9948 0.4950 0.9895; 0.1607 0.7496 0.0024; 0.1601 0.9202 0.2462; 0.1551 0.7506 0.4963; 0.1640 0.9214 0.7516; 0.3364 0.0070 0.0075; 0.5019 0.2529 0.9978; 0.3365 0.0052 0.4863; 0.3321 0.1684 0.7384; 0.5067 0.4183 0.7429; 0.3344 0.4948 0.0018; 0.5025 0.7509 0.9877; 0.3362 0.6685 0.2546; 0.3304 0.4913 0.4945; 0.5112 0.7530 0.5077; 0.3284 0.6647 0.7444; 0.6761 0.0007 0.9962; 0.6664 0.1644 0.2535; 0.8286 0.4182 0.2513; 0.8393 0.7511 0.9975; 0.6672 0.6677 0.2466; 0.8357 0.9172 0.7359", "N": "0.9840 0.9970 0.1867; 0.1737 0.2405 0.1850; 0.9947 0.1686 0.4462; 0.1494 0.4124 0.4435; 0.0010 0.0154 0.6873; 0.1529 0.2543 0.6894; 0.9984 0.1680 0.9421; 0.1657 0.4041 0.9402; 0.9956 0.5069 0.1863; 0.1577 0.7448 0.2044; 0.9871 0.6547 0.4427; 0.1544 0.9247 0.4433; 0.9976 0.4956 0.6971; 0.1524 0.7492 0.6945; 0.0000 0.6633 0.9305; 0.1615 0.9250 0.9551; 0.3440 0.0080 0.2121; 0.4949 0.2529 0.1978; 0.3322 0.1857 0.4489; 0.5163 0.4131 0.4462; 0.3405 0.9939 0.6862; 0.5119 0.2467 0.6899; 0.3281 0.1720 0.9351; 0.5070 0.4208 0.9377; 0.3402 0.4946 0.2056; 0.4995 0.7616 0.1892; 0.3361 0.6685 0.4555; 0.5156 0.9223 0.4401; 0.3228 0.4911 0.6925; 0.5124 0.7520 0.7080; 0.3290 0.6645 0.9435; 0.5023 0.9233 0.9347; 0.6722 0.9920 0.1956; 0.8308 0.2519 0.1819; 0.6720 0.1666 0.4512; 0.8335 0.4111 0.4510; 0.6613 0.0064 0.6911; 0.8326 0.2516 0.6950; 0.6751 0.1704 0.9371; 0.8218 0.4093 0.9366; 0.6558 0.4965 0.1854; 0.8416 0.7535 0.1970; 0.6748 0.6594 0.4436; 0.8347 0.9146 0.4509; 0.6796 0.5049 0.6886; 0.8349 0.7400 0.6888; 0.6740 0.6560 0.9414; 0.8452 0.9196 0.9309"}}, "run_times": ["one phase's search with PET-MAD, and its r²SCAN+rVV10 relaxations in our DFT code (96 atoms): 161 s on 4 vCPUs (AMD EPYC).", "one phase's search with PET-MAD, and its r²SCAN+rVV10 relaxations in our DFT code (96 atoms): 159 s on 8 vCPUs (AMD EPYC).", "one phase's r²SCAN+rVV10 relaxations in our DFT code as a clamped film, with starts and steps from PET-MAD (96 atoms): 108 s on 8 vCPUs (AMD EPYC).", "one route's r²SCAN+rVV10 relaxations and elastic bands in our DFT code, with starts and steps from PET-MAD (96 atoms): 693 s on 8 vCPUs (AMD EPYC).", "r²SCAN+rVV10 single points in our DFT code, with a search for lower electronic states and Bader charges (96 atoms): 626 s on 16 vCPUs (AMD EPYC 9755).", "the phases, bands and saddle relaxed again in r²SCAN, in our DFT code, with steps from PET-MAD (96 atoms): 716 s on 8 vCPUs (AMD EPYC).", "r²SCAN single points in our DFT code, with a search for lower electronic states (96 atoms): 312 s on 16 vCPUs (AMD EPYC 9755).", "the phases, bands and saddle relaxed again in PBEsol, in our DFT code, with steps from PET-MAD (96 atoms): 935 s on 8 vCPUs (Intel Xeon).", "PBEsol single points in our DFT code, with a search for lower electronic states (96 atoms): 65 s on 16 vCPUs (AMD EPYC 9755).", "the phases, bands and saddle relaxed again in LDA, in our DFT code, with steps from PET-MAD (96 atoms): 2,430 s on 8 vCPUs (Intel Xeon).", "LDA single points in our DFT code, with a search for lower electronic states (96 atoms): 77 s on 16 vCPUs (Intel Xeon).", "HSE06 single points in our DFT code, with a search for lower electronic states (96 atoms): 33 s on one H100."]}